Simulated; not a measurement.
{"formula": "MgZrN2", "space_group": "Pnma", "property": "orbital make-up of the electronic states", "method": {"name": "r²SCAN, with Löwdin's projections of the states", "program": "our DFT code", "known_error": "In our tests on 61 crystals, our DFT code and VASP agreed within 0.05 eV on a centre and 1 point on a share nine times in ten, but another choice of orbitals often changes a share by 10 to 60% of itself, and typically moves a centre by 0.1 eV, or by 0.3 for an early metal's d and 0.7 for a metal's p."}, "notes": ["Our DFT code projects the states on free atoms' orbitals, made orthogonal by Löwdin's method, and our own script averages over energy, so counts and shares are approximate.", "A shell's centre is the mean energy of the middle 80% of its filled states, over all its element's atoms, and its marks are the means around their 10% and 90% points. Its count includes its share of the bonds, so a formally empty shell has one too.", "What a shell has below the lowest energy that is counted, as in the 2s bands of N, O and F, is left out, so its count can be short.", "Energies are from the valence-band top, and states are counted down to −12 eV. A shell may have gaps between its marks, so its centre is a mean and needn't be a level. Weight in a distant band can pull a mark far out, and the centre too.", "The shares of the highest filled and the lowest empty state are means over any states that are degenerate with them. Those within 0.3 eV can differ, since a flatter band nearby can outweigh that state.", "The rest of the states lies in shells that aren't named, such as most elements' outer s, or in no orbital, as between the atoms. Most metals' empty p shells aren't projected on, so their neighbours' counts and shares take in part of that weight.", "The remaining notes are on the crystal's structure and ground state.", "The gap in r²SCAN is typically 20 to 30% too narrow, by our tests."], "caution": "The crystal's structure or ground state is in some doubt; see the notes after the results.", "structure": {"cell": {"a": 6.426, "b": 4.468, "c": 7.4}, "sites": [["Mg", "4c", 0.0786, 0.25, 0.119], ["Zr", "4c", 0.0893, 0.25, 0.6308], ["N", "4c", 0.4172, 0.25, 0.6302], ["N", "4c", 0.4194, 0.25, 0.1154]], "relaxed_in": "r²SCAN", "starting_structure": "a calculated one from the Materials Project"}, "values": {"filled_shells": {"Zr 4d": {"electrons_per_atom": 2.1, "centre_eV": -3.02, "lower_mark_eV": -4.4, "upper_mark_eV": -1.6}, "N 2p": {"electrons_per_atom": 4.5, "centre_eV": -2.41, "lower_mark_eV": -4.1, "upper_mark_eV": -0.9}}, "shares_within_0.3_eV_of_the_valence_band_top_percent": {"N 2p": 94, "Zr 4d": 3, "the rest": 4}, "shares_within_0.3_eV_of_the_conduction_band_bottom_percent": {"Zr 4d": 83, "N 2p": 12, "the rest": 5}, "shares_of_the_highest_filled_state_percent": {"N 2p": 97, "Zr 4d": 1, "the rest": 3}, "shares_of_the_lowest_empty_state_percent": {"Zr 4d": 85, "N 2p": 10, "the rest": 4}}, "ground_state": {"method": "r²SCAN", "program": "our DFT code", "energy_above_hull_meV_per_atom": 41, "magnetic_order": "none"}, "notes_on_the_results": {"notes": ["The remaining notes are on the crystal's structure and ground state.", "The crystal lies 41 meV per atom above another structure of this formula, one from the Materials Project in space group I4_1/amd."]}, "run_times": {"this_property": ["Our DFT code, r²SCAN single point with density of states (16 atoms, 96 k-points, 936-point k-mesh for the density of states): 19 s on 16 vCPUs (AMD EPYC)."]}}